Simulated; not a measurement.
{"formula": "ZrTi5Ga3", "space_group": "P6_3/mcm", "property": "magnetic ordering temperature, exchange couplings and magnons", "method": {"name": "r²SCAN linear response, with a classical Monte Carlo", "program": "The DFT code and UppASD 6.0.2"}, "notes": ["The spins are turned slightly, with all the electrons free to relax, and the energy is mapped on E = −Σ J e·e over pairs of unit vectors, so a positive J favours parallel spins.", "The model leaves out anisotropy, which can hold a collinear order against a small gain.", "The Curie–Weiss temperature is much rougher than an ordering temperature, and can have the wrong sign where couplings compete.", "A coupling's neighbours are the number of such pairs that an atom of its first site has, on average.", "An element's sites are numbered as they come in the structure.", "The remaining notes are on the crystal's structure and ground state.", "r²SCAN can give a metal moments that are too large, or that the real one lacks, and can choose the wrong order."], "caution": "Some of these results are doubtful; see the notes after them.", "structure": {"cell": {"a": 7.901, "c": 5.584}, "sites": [["Zr", "2b", 0, 0, 0], ["Ti", "4d", "1/3", "2/3", 0], ["Ti", "6g", 0.3399, 0, 0.25], ["Ga", "6g", 0.6659, 0, 0.25]], "relaxed_in": "r²SCAN", "starting_structure": "a calculated one from the Alexandria database"}, "values": {"neel_temperature_K": null, "mean_field_temperature_K": null, "curie_weiss_temperature_K": 122, "model_keeps_the_order": false, "magnon_bandwidth_meV": null, "mean_spins_with_what_they_induce_μB": {"Ti1": 1.34}, "chief_couplings": [{"pair": "Ti1–Ti1", "distance_Å": 2.79, "neighbours": 2, "spins": "opposed", "J_meV": 12.0}, {"pair": "Ti1–Ti1", "distance_Å": 5.35, "neighbours": 6, "spins": "opposed", "J_meV": -3.3}, {"pair": "Ti1–Ti1", "distance_Å": 5.58, "neighbours": 2, "spins": "parallel", "J_meV": 17.0}, {"pair": "Ti1–Ti1", "distance_Å": 8.38, "neighbours": 12, "spins": "opposed", "J_meV": 1.2}, {"pair": "Ti1–Ti1", "distance_Å": 8.38, "neighbours": 2, "spins": "opposed", "J_meV": -0.3}, {"pair": "Ti1–Ti1", "distance_Å": 9.12, "neighbours": 3, "spins": "parallel", "J_meV": -3.9}, {"pair": "Ti1–Ti1", "distance_Å": 9.54, "neighbours": 6, "spins": "opposed", "J_meV": -1.8}, {"pair": "Ti1–Ti1", "distance_Å": 9.54, "neighbours": 6, "spins": "opposed", "J_meV": 0.6}, {"pair": "Ti1–Ti1", "distance_Å": 9.68, "neighbours": 6, "spins": "parallel", "J_meV": 1.7}, {"pair": "Ti1–Ti1", "distance_Å": 9.68, "neighbours": 6, "spins": "parallel", "J_meV": 1.1}]}, "ground_state": {"method": "r²SCAN", "program": "dft", "energy_above_hull_meV_per_atom": 36, "magnetic_order": "antiferromagnetic"}, "notes_on_the_results": {"notes": ["The state that began with all its spins parallel lies 24 meV per spin above this order in r²SCAN, which is far more than in the model. So its spins don't follow the model, and none of these values can be relied on.", "In this calculation it is a metal.", "All of one atom's couplings add up to: Ti1 +22.9 meV. In such a sum each counts as positive where it favours this order. The model fades them out between 12 and 24 Å, and each sum is of the faded ones, though the chief couplings are given whole. Couplings that aren't listed change these sums markedly. In the model, parallel spins lie 4.3 meV per spin below this order, with the structure held.", "Cooled in UppASD, the model ends in another collinear order, 57 meV per spin below this order. That gain is 83.3% of the cooled state's energy. In that state the Ti1–Ti1 pairs at 2.79 Å that are opposed in this order have a mean cosine of +1.00, and the Ti1–Ti1 pairs at 8.38 Å that are opposed in this order have a mean cosine of +1.00.", "In a classical Monte Carlo (UppASD) the cooled state orders at 470 K, against 530 K in mean field. Since that state isn't the collinear order that was calculated, neither of its temperatures is given as a value. Couplings from small turns may not hold so far from the calculated order, so they suggest only that turning some spins would lower it.", "The response is on a k-mesh of 441 points, with a smearing of 0.1 eV.", "A metal's distant couplings converge slowly. In our test on 142 metals of up to 16 atoms, by the force theorem, a k-mesh 1.5 times as fine, with the couplings faded out by 36 Å, changed the mean-field temperature by a median 1%. It changed those stiffnesses and magnon speeds that we would give as values by a median 3%, and one in ten by over 14%, and it reversed the order's stability against small turns in 9 of the metals."]}, "run_times": {"this_property": ["r²SCAN single point (18 atoms, 80 k-points, spin-polarised, light settings): 61 s on 4 vCPUs (Intel Xeon).", "r²SCAN single point with exchange couplings (18 atoms, 441 k-points, spin-polarised): 14 min on 16 vCPUs (Intel Xeon).", "UppASD, classical Heisenberg Monte Carlo temperature scan with the model's ground state (4 spins and 1,556 couplings per cell, supercells of some thousands of spins): 5.9 min on 2 vCPUs (AMD EPYC).", "Together these used 4.0 vCPU-hours."]}}